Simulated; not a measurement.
{"formula": "Pd2Pt9Au", "space_group": "P4/mmm", "property": "magnetic ground state among collinear orders", "method": {"name": "r²SCAN", "program": "dft", "known_error": "On metals with no moment on V to Ni or in an f shell in our tests, it told rightly whether a magnet has a net moment or is an antiferromagnet in 4 of 7, gave moments to 7 of 18 that have no magnetic order, and made weak magnets' moments several times too large. Its competing phases and elements may have used any of our builds. Put on one zero, their energies agreed within 0.13 meV per atom in nine of ten, but about one magnetic run in fifty ended in another state."}, "notes": ["The moments are spins alone, and a site's is that within a sphere whose radius is about 0.4 of its atom's shortest bond.", "A label such as Pt1 counts that element's sites, in the structure's order.", "The values with spin–orbit coupling rest on a further run, with no atom moved and the spins started along c. All the others leave it out."], "caution": "Some of these results are doubtful; see the notes after them.", "structure": {"cell": {"a": 3.948, "c": 11.838}, "sites": [["Pd", "2g", 0, 0, 0.3355], ["Pt", "1c", 0.5, 0.5, 0], ["Pt", "2e", 0, 0.5, 0.5], ["Pt", "2h", 0.5, 0.5, 0.3352], ["Pt", "4i", 0, 0.5, 0.1705], ["Au", "1a", 0, 0, 0]], "relaxed_in": "r²SCAN", "starting_structure": "a calculated one from the Alexandria database"}, "values": {"magnetic_order": "ferromagnetic", "kind_of_order_is_decided_in_this_method": false, "net_moment_μB_per_formula_unit": 1.32, "magnetisation_T": 0.083, "site_moments_μB": {"Pd": 0.21, "Pt1": 0.04, "Pt2": 0.16, "Pt3": 0.12, "Pt4": 0.08}, "spin_polarisation_at_fermi_level_percent": -16, "with_spin_orbit": {"sizes_of_spin_moments_μB": {"Pd": 0.0, "Pt": 0.0}, "net_spin_moment_μB_per_formula_unit": 0.0}, "without_it_on_the_same_k_points": {"sizes_of_spin_moments_μB": {"Pd": 0.25, "Pt": {"from": 0.02, "to": 0.16}}, "net_spin_moment_μB_per_formula_unit": 1.31}, "list_of_orders": [{"order": "parallel spins", "energy_meV_per_magnetic_atom": 0}, {"order": "spins opposed in all of the Pt3–Pt3 pairs at 7.94 Å", "energy_meV_per_magnetic_atom": 0.3}, {"order": "no moments", "energy_meV_per_magnetic_atom": 1.7}]}, "ground_state": {"method": "r²SCAN", "program": "dft", "energy_above_hull_meV_per_atom": 30}, "notes_on_the_results": {"notes": ["By their coarse meshes of k-points, the list's energies can be several meV off.", "The polarisation is averaged over about 0.1 eV, and is negative since it favours the minority spin.", "The magnetic order is undecided, since the lowest states are too close to rank with confidence. One of them has opposed spins and no net moment, and the values are for another. DFT often gives a metal weak moments that the real one lacks, so this one's may not be real.", "This is the lowest state found from 31 collinear starts. The list's distances and energies, per magnetic atom, are from rougher runs with fewer k-points, on the structure relaxed from parallel spins. The atoms that count as magnetic here are all of the Pd and 4/9 of the Pt.", "Its states at the Fermi level have no value with spin–orbit coupling, since the ground state and the further runs with it and without it don't all have the same net moment, which may or may not be the coupling's doing.", "The moments vanish in a run with spin–orbit coupling, so the magnetic order that is given may exist only without it."]}}